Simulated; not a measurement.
{"formula": "NiIn2PuO8", "space_group": "C2/m", "property": "magnetic ground state among collinear orders", "method": {"name": "r²SCAN+U (U = 2.4 eV on Ni)", "program": "dft", "known_error": "On oxides and halides with a U in our tests, it told rightly whether a magnet has a net moment or is an antiferromagnet in 158 of 184, missed measured ordered moments by 0.3 μB on average, and gave an order to 10 of 11 that really have none."}, "notes": ["The moments are spins alone, and a site's is that within a sphere whose radius is about 0.4 of its atom's shortest bond.", "A label such as O1 counts that element's sites, in the structure's order.", "The values with spin–orbit coupling rest on a further run, with no atom moved and the spins started along c. All the others leave it out. A small change in an actinide's spin doesn't show that the coupling matters little.", "A partly filled 5f shell has several states in r²SCAN, and a calculation can end in one that is up to 0.1 eV per atom above the lowest, with another gap and another ranking of the magnetic orders.", "The moments on plutonium are the spins alone, without the orbital moment, which opposes the spin and is usually as large or larger. The real moments on plutonium, and their order, may be quite different, or they may vanish.", "r²SCAN puts the filled 5f levels of plutonium too high and the empty ones too low, so the real gap may be much wider than r²SCAN's, as it was by 1.5 to 2 eV in our tests of three dioxides."], "caution": "Some of these results are doubtful; see the notes after them.", "values": {"magnetic_order": "antiferromagnetic", "kind_of_order_is_decided_in_this_method": true, "net_moment_μB_per_formula_unit": 0.0, "site_moments_μB": {"Ni": [1.06, -1.06], "Pu": [1.08, -1.08], "O1": [0.05, -0.05], "O2": [0.05, -0.05], "O3": [0.1, -0.1]}, "with_spin_orbit": {"sizes_of_spin_moments_μB": {"Ni": 1.06, "Pu": 1.0}}, "without_it_on_the_same_k_points": {"sizes_of_spin_moments_μB": {"Ni": 1.06, "Pu": 1.08}}, "list_of_orders": [{"order": "the ground state's order (spins opposed in none of the Ni–Pu pairs at 3.23 Å and all of the Ni–Ni pairs at 4.85 Å)", "energy_meV_per_magnetic_atom": -1.0}, {"order": "parallel spins", "energy_meV_per_magnetic_atom": 0}, {"order": "spins opposed in none of the Ni–Pu pairs at 3.23 Å and half of the Ni–Ni pairs at 4.85 Å", "energy_meV_per_magnetic_atom": 0.0}, {"order": "Ni opposed to Pu (spins opposed in all of the Ni–Pu pairs at 3.23 Å and none of the Ni–Ni pairs at 4.85 Å)", "energy_meV_per_magnetic_atom": 1.6}]}, "structure": {"cell": {"a": 7.098, "b": 6.615, "c": 6.462, "beta": 95.31}, "sites": [["Ni", "2a", 0, 0, 0], ["In", "4i", 0.4706, 0, 0.2332], ["Pu", "2c", 0, 0, 0.5], ["O", "4g", 0, 0.2863, 0], ["O", "4h", 0, 0.3039, 0.5], ["O", "4i", 0.1684, 0, 0.2412], ["O", "4i", 0.1945, 0, 0.7148]], "relaxed_in": "r²SCAN+U (U = 2.4 eV on Ni)", "starting_structure": "a calculated one from the Alexandria database"}, "ground_state": {"method": "r²SCAN+U", "program": "dft", "energy_above_hull_meV_per_atom": 120}, "notes_on_the_results": {"notes": ["By their coarse meshes of k-points, the list's energies can be several meV off.", "Spins are parallel out to 3.23 Å, and opposed in all of the Ni–Ni pairs at 4.85 Å and in all of the Pu–Pu pairs at 4.85 Å. The spins form alternating (100) layers, 3.5 Å apart.", "This is the lowest state found from 15 collinear starts. The list's distances and energies, per Ni or Pu atom, are from rougher runs with fewer k-points, on the structure relaxed from parallel spins. With the full k-points, and relaxed only where that promised a gain, this state lies 1.1 meV per Ni or Pu atom below parallel spins. Relaxing this order promised next to no gain, so its structure is the one to which the parallel start relaxed. The list leaves out further states, from +0.7 up.", "The electrons with a U may settle in several states, and this is the lowest that a search found in this cell."]}}